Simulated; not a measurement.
{"formula": "Ba2CeSbO6", "space_group": "C2/m", "property": "band gap", "method": {"name": "HSE06, without phonons or spin–orbit coupling", "program": "dft", "known_error": "We have no test on such magnets, and in our tests on 44 magnetic insulators of 3d metals HSE06 missed the measured gap by 0.7 eV on average."}, "notes": ["Spin–orbit coupling, which is left out, splits a partly filled f shell, and may change this gap markedly.", "Coordinates of k are in the reciprocal axes of the conventional cell.", "The remaining notes are on the crystal's structure and ground state.", "r²SCAN+U can choose the wrong magnetic order, or give one to a crystal that really has none."], "caution": "The crystal's structure or ground state is in some doubt; see the notes after the results.", "values": {"band_gap_eV": 3.23, "gap_type": "direct", "valence_top_at": "zone-boundary point k = (1, 0, 0)", "conduction_bottom_at": "zone-boundary point k = (1, 0, 0)", "least_direct_gap_eV": 3.23, "band_gap_with_spin_orbit_eV": null, "sizes_of_the_largest_moments_within_atomic_spheres_μB": {"Ce": 0.93}}, "structure": {"cell": {"a": 10.518, "b": 6.073, "c": 6.116, "beta": 125.3}, "sites": [["Ba", "4i", 0.2487, 0, 0.746], ["Ce", "2a", 0, 0, 0], ["Sb", "2d", 0, 0.5, 0.5], ["O", "4i", 0.2704, 0, 0.2189], ["O", "8j", 0.0271, 0.2681, 0.2985]], "relaxed_in": "r²SCAN+U (U = 1 eV on Ce)", "starting_structure": "a calculated one from the Open Quantum Materials Database"}, "ground_state": {"method": "r²SCAN+U", "program": "dft", "energy_above_hull_meV_per_atom": 0, "band_gap_eV": 1.74, "band_gap_with_spin_orbit_eV": 1.7, "magnetic_order": "ferromagnetic", "kind_of_order_is_decided_in_this_method": false}, "notes_on_the_results": {"notes": ["Both edges belong to the majority spin.", "The valence bands are as high at a point near k = (1, 0.41, −0.49), to within 0.01 eV.", "HSE06 with spin–orbit coupling isn't set up here for magnets. The change that the coupling makes in r²SCAN+U would leave a gap of 3.19 eV, but what it does to this partly filled shell there needn't hold in HSE06.", "The remaining notes are on the crystal's structure and ground state.", "The magnetic order is undecided, since the lowest states are too close to rank with confidence."]}, "run_times": {"this_property": ["HSE06 single point with band energies (10 atoms, 48 k-points, bands at 5 k-points, spin-polarised): 2.4 min on 16 vCPUs (AMD EPYC)."]}}